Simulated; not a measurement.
{"formula": "VNi4Pt4", "space_group": "P1", "property": "plasma frequency and Fermi velocity", "method": {"name": "r²SCAN", "program": "The DFT code and BoltzTraP2 26.3.1", "known_error": "In our tests on 28 metals, its plasma frequencies missed the measured ones by 13% in the median and were mostly too high, most of all in the magnets Fe and FeSn, at 1.7 and 2.6 times the measured."}, "notes": ["BoltzTraP2 interpolated the bands from 7396 irreducible k-points. The sums over the Fermi surface are at 300 K, without spin–orbit coupling. The plasma frequency is Drude's, unscreened. All electrons are taken to have one mean free path λ, which isn't calculated. Correlations that make electrons heavier are left out.", "These are the figures of the magnetic order that is given, and can change much with that order.", "The remaining notes are on the crystal's structure and ground state.", "r²SCAN can give a metal moments that are too large, or that the real one lacks, and can choose the wrong order."], "values": {"plasma_frequency_eV": 3.01, "rms_fermi_velocity_1e5_m_per_s": 2.14, "resistivity_times_mean_free_path_1e-16_ohm_m2": 13.6, "lowest_plasma_frequency_eV": 2.76, "highest_plasma_frequency_eV": 3.25, "resistivity_times_mean_free_path_along_best_axis_1e-16_ohm_m2": 12.1, "resistivity_times_mean_free_path_along_worst_axis_1e-16_ohm_m2": 15.6, "spin_polarisation_of_current_percent": 18}, "structure": {"cell": {"a": 4.545, "b": 4.597, "c": 5.945, "alpha": 82.73, "beta": 74.79, "gamma": 79.41}, "sites": [["V", "1a", 0, 0, 0], ["Ni", "1a", 0.1097, 0.2273, 0.555], ["Ni", "1a", 0.2238, 0.4576, 0.1109], ["Ni", "1a", 0.3303, 0.6791, 0.6645], ["Ni", "1a", 0.8846, 0.7706, 0.4475], ["Pt", "1a", 0.421, 0.8955, 0.2321], ["Pt", "1a", 0.538, 0.1178, 0.7755], ["Pt", "1a", 0.6827, 0.3279, 0.3336], ["Pt", "1a", 0.8035, 0.5536, 0.8817]], "relaxed_in": "r²SCAN", "starting_structure": "a calculated one from the Alexandria database"}, "ground_state": {"method": "r²SCAN", "program": "dft", "energy_above_hull_meV_per_atom": 55, "magnetic_order": "ferrimagnetic"}, "notes_on_the_results": {"notes": ["The plasma frequency is 3.25 eV at 14° from [1−1−1], 2.99 at 20° from [11−1] and 2.76 at 10° from [1−11], with a root mean square of 3.01.", "The resistivity times λ is 12.1 × 10⁻¹⁶ Ω m² at 12° from [1−1−1], 13.6 at 10° from [110] and 15.6 at 11° from [1−11], with a harmonic mean of 13.6.", "The mean plasma frequency is 2.31 eV for the majority spin and 1.93 eV for the minority spin, which add in squares. In these sums the two spins have 0.27 and 0.72 states per eV and atom, with root-mean-square velocities of 3.17 and 1.60 × 10⁵ m/s. With one relaxation time, the current's spin polarisation is 18%, in favour of the majority spin."]}, "run_times": {"this_property": ["r²SCAN single point with band energies, 26 runs (9 atoms, 792 k-points, spin-polarised): from 63 s (bands at 473 k-points) to 2.1 min (bands at 493 k-points) on 16 vCPUs, summing to 37 min.", "BoltzTraP2, band interpolation and Boltzmann transport, 3 runs (9 atoms, 17 bands): from 8 s (322 irreducible k-points) to 51 s (2,564 irreducible k-points) on 4 vCPUs (AMD EPYC), summing to 72 s.", "BoltzTraP2, band interpolation and Boltzmann transport (9 atoms, 17 bands, 7,396 irreducible k-points): 2.1 min on 32 vCPUs (Intel Xeon).", "Together these used 11 vCPU-hours."]}}